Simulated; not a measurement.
{"formula": "ZrGeTe3Se", "space_group": "Cmc2_1", "property": "spin–orbit splittings at the band edges", "method": {"name": "r²SCAN with spin–orbit coupling", "program": "dft", "known_error": "In our tests on 11 semiconductors with no atom heavier than tellurium, r²SCAN's split-off energies were typically 5% under the measured ones (in Carrier and Wei, arXiv:cond-mat/0403409), while its gaps are usually too narrow, and its spin splittings have had only one test against measurement (Sakano et al., arXiv:1205.3005)."}, "notes": ["The bands, and so the gap, were made self-consistent with spin–orbit coupling, with no atom moved.", "Coordinates of k are in the reciprocal axes of the conventional cell.", "The remaining notes are on the crystal's structure and ground state.", "Without spin–orbit coupling, a narrow gap in r²SCAN+rVV10 of a compound of Sb, Te, Hg or Tl can be too wide as well as too narrow."], "values": {"r²SCAN_gap_without_the_coupling_eV": 0.63, "r²SCAN_gap_with_the_coupling_eV": 0.56, "valence_top_at": "near k = (0.01, 1, 0)", "conduction_bottom_at": "near k = (0, 0.08, 0.46)", "valence_spin_splitting_meV": 17, "valence_spin_splitting_coefficient_α_eV_Å": 0.4, "conduction_spin_splitting_meV": 8}, "structure": {"cell": {"a": 3.949, "b": 16.82, "c": 10.538}, "sites": [["Zr", "4a", 0, 0.1559, 0], ["Ge", "4a", 0, 0.275, 0.1925], ["Te", "4a", 0, 0.1196, 0.7156], ["Te", "4a", 0, 0.3918, 0.7002], ["Te", "4a", 0, 0.4756, 0.4779], ["Se", "4a", 0, 0.2392, 0.4211]], "relaxed_in": "r²SCAN+rVV10", "starting_structure": "a calculated one from the Open Quantum Materials Database"}, "ground_state": {"method": "r²SCAN+rVV10", "program": "dft", "energy_above_hull_meV_per_atom": 6, "magnetic_order": "none"}, "notes_on_the_results": {"notes": ["Without the coupling, neither edge is a threefold level that lies clear of the other bands, so no split-off energy is given.", "Spins at the valence edge: the band's two branches lie 17 meV apart. The edge lies 0.022 Å⁻¹ from the zone-boundary point k = (0, 1, 0), where time reversal makes them meet, and 5.2 meV higher than the band there. Near that point they part by 2αk, with a linear coefficient α of 0.40 eV Å along [1 0 0], 0.14 along [0 1 0], and next to nothing at right angles to both. The spins keep mostly to one axis, along [0 1 0]. Their component along it makes up 91% of their squared length, with each direction of k weighted by its splitting squared. Rashba's pattern makes up 79% of the spins' squared length, with the same weights.", "Spins at the conduction edge: the band's two branches lie 7.9 meV apart. The edge lies 0.040 Å⁻¹ from the zone-boundary point k = (0, 0, 0.5), where time reversal makes them meet, and 1.3 meV lower than the band there. At that point the level is fourfold, or nearly, so no one linear coefficient describes it. In the directions that were tried, a step of 0.004 Å⁻¹ parts the two levels nearest the gap as an α of up to 0.06 eV Å would, which doesn't count."]}, "run_times": {"this_property": ["r²SCAN single point, 2 runs (12 atoms): 16 s (48 k-points) and 27 s (120 k-points) on 4 vCPUs (AMD EPYC).", "r²SCAN single point with band energies (12 atoms, 81 k-points, bands at 100 k-points): 27 s on 16 vCPUs (AMD EPYC).", "r²SCAN single point with band energies (12 atoms, 81 k-points, bands at 8 k-points): 27 s on 4 vCPUs (AMD EPYC).", "r²SCAN+SOC single point with band energies (12 atoms, 81 k-points, with a search for the band edges over many further k-points): 78 s on 16 vCPUs (AMD EPYC).", "Together these used 33 vCPU-minutes."]}}